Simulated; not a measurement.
{"film": "amorphous In–Sn oxide (In:Sn = 5:1)", "defect": "an oxygen vacancy", "series": "Oxygen vacancies in amorphous In–Sn oxide (In:Sn = 5:1), from site to site", "method": "Plane-wave PAW DFT in our DFT code, at the one k-point (¼, ¼, ¼) and at the film's own fixed lattice. r²SCAN found the structures, with the middle of a smooth cutoff at 330 eV in the searches and then at 540 eV. HSE06, DD-PBE0 and HISS are single points at those structures, at 510 eV. DD-PBE0 has 1/ε∞ = 0.242 of exact exchange, by the film's calculated ε∞, and HISS is a double range-separated hybrid. An even number of electrons was relaxed without spin, and then tested for a lower magnetic state in r²SCAN, but in the hybrids only at saddles with a narrow gap. \"HSE06, relaxed\" is no single point, but has each structure converged again in HSE06. At each charge DFT relaxed starting structures about the site, and for a full shell that stayed there a learned potential proposed more. The lowest form at the site was taken, which needn't be the lowest in the cell. Where hops were searched, it then settled, step by step, into any lower minimum that it reaches with its electrons kept, either over less than 0.2 eV or, if that minimum is no hop away, by a way no higher than its lowest hop. Values are for the settled form unless they say otherwise. A vacancy lies at that O site of the perfect film which is left over when all O are matched to those by the least movement, so it can move while trapped electrons stay on some of the same metals. An ionised one often settles at another site, and its main level then includes that move. Annealing, which wasn't done, would let an ionised one find lower sites and the glass close up further about it, and so raise its levels. Where no other start held two electrons, some moved metals or an O by 1 to 3 Å to make room for them, and how fast such a form arises is unknown. A formation energy has the Fermi level at the conduction edge, counts O from ½O₂ and H from ½H₂ at rest, and has Kumagai and Oba's correction for a charge's images. A level (q/q′) is the Fermi level at which those charges tie. Levels are counted from the same method's conduction edge in the perfect cell, with its atoms at rest, so a negative one is in the gap and a positive one in the band. That edge is at Γ, from a 2×2×2 mesh. Electrons that spread over more than a quarter of the atoms are the band's, and give no value. Atoms' shares and charges, lengths and harmonic wavenumbers are r²SCAN's. A free energy adds the ideal gas and three modes for each atom that comes or goes, and no other change in the film's vibrations or edges. To see whether the glass itself had relaxed, each full shell's form was undone, with any missing O put back in the best of up to 25 holes. A form one hop away wasn't, and may include such a gain. It's the end of one of the lowest few hops, and others may end lower. A metal counts as bonded to O and to H within 2.65 and 2.45 Å for In and 2.6 and 2.35 Å for Sn. A bond to O is broken or made if it passes that by 0.15 Å on both sides. Coordinates are in Å from the O, the vacant site, the H or the middle of two H.", "film's_making": "The film is modelled by 6 cubic and periodic cells of 155 atoms, with no surface and no hydrogen of their own. They're fully oxidised (In at +3, Sn at +4), so no cation dopes them, and they have no carriers. A learned potential cooled each from a melt, at 30 K/ps from 1,900 to 700 K, at no pressure. Its cations began mixed at random, and cells so small can't show whether they would separate. 3 more of this film's cells were dropped for beginning to crystallise. r²SCAN relaxed the cells to zero pressure, though a cube keeps a shear stress, mostly of 1 to 2 GPa, and aged them: it put a vacancy (neutral, and +2) or a proton at each O, or a hydride beside each metal atom, relaxed, undid that and relaxed again, and kept forms that were over 0.04 eV lower with no O–O or metal–metal bond. A wider search can still find lower ones. A sputtered or ALD film isn't made so, and its structure may differ.", "known_errors": "A random sample of defects was repeated, across some tens of amorphous oxides of In or Sn with various other cations. At the same structures, 34 r²SCAN levels differed in VASP by 0.03 eV, and 70 formation energies by 0.05 (root mean squares; 2 and 4% of the gap). From each method's conduction edge, 136 levels lay on average 0.53 eV higher in r²SCAN than in the RPA with G₀W₀'s edge, and 0.38 higher in HSE06 (20 and 14% of G₀W₀'s gap). DD-PBE0's and HISS's differed from the RPA's by 2 and 4% of it (root mean squares), though their gaps are 19 and 23% wider. None of those was a one-electron level, or that of a hydroxyl's own search. The following tests are of the same methods in amorphous In–Ga–Zn oxides, and not in this film. At 34 sites r²SCAN's search was repeated with twice the effort and another seed. Of their 60 forms, 49 kept their energy within 0.05 eV. Seven came out lower, by up to 0.4 eV (about 30% of r²SCAN's gap), and four higher, by up to 0.75. Forms in five compositions were relaxed again in cells eight times as large, in r²SCAN at the lower cutoff and with no new search. Some bare vacancies then gave their electrons to the band, and fell by 0.4 to 1.5 eV (30% of r²SCAN's gap or more), so the small cell can hold forms that a film wouldn't. They were all three neutral ones whose filled level lay within 0.3 eV of the conduction edge, three of 13 from there to 0.7, and seven of nine at +1 within 0.6, but none of 13 deeper forms. With electrons kept at the defect, 39 levels moved by 0.05 eV (root mean square; 4% of that gap), and 81 formation energies by 0.06, but 20 others, in which more than five atoms move over 0.5 Å, by 0.18 (15%). Where the ionised vacancy barely stays at its site, how far it settles depends on the search. ", "lab_check": "Nothing that this method gives for defects in this film has been checked against measurements. Against six measured amorphous oxides with Sn or Mg, HSE06's gaps were on average 31% too narrow, and HISS's and DD-PBE0's 12 and 15% off (root mean squares). What follows is of the same method in oxides of In, Ga and Zn alone. We found no measured thermodynamic level or formation energy of this defect in an amorphous film, so those and their trends with composition are unchecked. In crystalline ZnO, each method makes the vacancy deep, with no stable +1 charge, as is observed. Its filled level's depth there was 32% (1.0 eV) less than its absorption peak's energy in HSE06, which misses our bar of 0.8 eV, and 9 to 11% less in DD-PBE0 and HISS. With no bar set, 53 neutral vacancies' filled levels in amorphous InGaZnO₄ were compared with the mean optical depths of states in two sorts of transistor, which were put down to vacancies only by comparison with DFT. On average HSE06's were 17 and 31% too shallow, DD-PBE0's 36 and 13% too deep, and HISS's within 15%. HSE06's gap of amorphous InGaZnO₄ is 21% under measured ones, and DD-PBE0's and HISS's are 8 to 9% over.", "cell": {"atoms": "In50 Sn10 O95", "side_Å": 12.69, "film's_density_g/cm³": 6.92}, "site": "cell 6, site 113 (In4), an O that was chosen at random, apart from its cell's others", "that_O_in_the_perfect_film": {"its_metals_(and_how_many_O_each_has)": "In at 2.11 Å (5 O), In at 2.21 Å (6 O), In at 2.22 Å (6 O), In at 2.37 Å (6 O)", "Bader_charge_e": -1.3, "electron's_potential_energy_over_the_mean_at_O_eV": -0.04, "atoms_within_3.5_Å_xyz": "O 0.00 0.00 0.00; In 0.34 -1.12 -1.75; In -1.71 1.40 0.15; In -0.93 -1.78 0.94; In 1.20 0.57 1.96; In 1.50 1.94 -1.19; O -0.80 1.61 2.08; O 2.14 -1.25 1.28; O -1.68 -1.80 -1.32; O 2.12 -0.06 -1.92; O -2.61 -0.43 1.19; O -0.09 -0.88 2.80; O -0.26 2.88 -0.60; O 2.67 1.40 0.54; O -2.01 1.40 -2.00; In 3.39 -0.61 -0.24"}, "cell's_gap_eV": {"r²SCAN": 1.0, "HSE06": 1.96, "DD-PBE0": 2.58, "HISS": 2.93, "HSE06, relaxed": 2.05}, "calculated_static_permittivity_in_the_correction": 17.0, "charges": [{"charge": "+2", "starting_structures": "27, of which 2 went to another place or bonding", "film's_change": {"furthest_move": "O by 1.98 Å", "move_over_0.5_Å": "2 O and 1 In", "bonds_broken": "2 In–O", "bonds_made": "3 In–O"}, "atoms_within_3.5_Å_xyz": "In -0.93 -1.93 0.86; O 1.76 -0.11 -1.62; In -1.81 1.59 0.11; O -0.68 1.57 1.90; In 1.27 0.68 2.19; In 0.50 -1.72 -1.92; O 0.80 -2.54 0.03; O -2.45 -0.39 1.03; In 1.42 2.03 -1.19; O -0.11 -0.99 2.59; O -1.58 -1.90 -1.33; O -1.79 1.25 -1.96; O 2.30 -0.98 1.56; O 2.48 1.53 0.56; O -0.36 3.05 -0.71; In 3.27 -0.58 -0.18", "formation_energy_eV": {"r²SCAN": 2.53, "HSE06": 2.49, "DD-PBE0": 3.06, "HISS": 3.55, "HSE06, relaxed": 2.57}, "of_which_the_images'_correction_in_r²SCAN_eV": 0.28, "a_lower_form_one_hop_away": {"hop": "the vacancy moves", "barrier_in_r²SCAN_eV": 0.75, "formation_energy_eV": {"r²SCAN": 1.04, "HSE06": 1.14, "DD-PBE0": 1.68, "HISS": 2.32, "HSE06, relaxed": 1.19}}}, {"charge": "+1", "starting_structures": "2, of which 2 gave electrons to the conduction band", "no_form": "r²SCAN found none here, and the hybrids weren't tried."}, {"charge": "0", "starting_structures": "39, of which 11 gave electrons to the conduction band", "trapped_electrons": {"of_the_highest_filled_level": "In with 4 O has 16% (and gains 0.53 e), In with 5 O has 12% (and gains 0.37 e)", "closest_of_those_metals": "In–In at 2.78 Å, against 3.05 in the perfect film"}, "film's_change": {"furthest_move": "In by 0.25 Å"}, "atoms_within_3.5_Å_xyz": "In 0.22 -1.10 -1.54; In -0.84 -1.85 0.93; In -1.77 1.43 0.14; In 1.29 0.59 2.10; O -0.69 1.56 1.98; O 2.00 -0.02 -1.82; O 2.11 -1.22 1.28; O -2.51 -0.41 1.12; In 1.57 2.03 -1.22; O -0.24 2.82 -0.57; O -0.07 -0.90 2.77; O -1.85 -1.85 -1.41; O -1.88 1.28 -1.99; O 2.62 1.42 0.57; In 3.37 -0.59 -0.24", "trapped_electrons'_Kohn–Sham_level_eV": {"r²SCAN": -0.02, "HSE06": -0.39, "DD-PBE0": -0.96, "HISS": -0.78, "HSE06, relaxed": -0.59}, "formation_energy_eV": {"r²SCAN": 3.45, "HSE06": 3.19, "DD-PBE0": 3.21, "HISS": 3.7, "HSE06, relaxed": 3.17}}], "level_(+2/0)_from_the_conduction_edge_eV": {"r²SCAN": 0.46, "HSE06": 0.35, "DD-PBE0": 0.08, "HISS": 0.08, "HSE06, relaxed": 0.3}, "that_level_with_the_lower_forms_one_hop_away_eV": {"r²SCAN": 1.21, "HSE06": 1.03, "DD-PBE0": 0.76, "HISS": 0.69, "HSE06, relaxed": 0.99}, "stable_charge_at_the_conduction_edge,_before_any_hop": {"r²SCAN": "+2", "HSE06": "+2", "DD-PBE0": "+2", "HISS": "+2", "HSE06, relaxed": "+2"}, "those_methods_agree_on_it": true, "notes": ["At charge +2, the film doesn't go back once the defect is undone, but in r²SCAN stays 0.45 eV over where it began.", "At charge 0, in r²SCAN, the highest filled level lies over the conduction edge or within 0.3 eV of it, so in a larger cell the band may take its electrons.", "At charge 0, r²SCAN's search found a way under 0.2 eV high on which it gives electrons to the conduction band."], "note_on_the_runs": "A run of rough relaxations has up to four, with the time of all and the steps of the longest.", "run_times": ["rough r²SCAN relaxations of a search, in our DFT code, 29 runs (154 to 155 atoms): 71 to 2,327 s each on 4 vCPUs (AMD EPYC, Intel Xeon).", "relaxations with a learned potential, and not DFT, 2 runs (154 atoms): 6 s each on one shared H100.", "r²SCAN relaxation and single point, in our DFT code, 4 runs (154 to 155 atoms): 158 to 394 s each on 8 vCPUs (AMD EPYC, Intel Xeon).", "single points in HSE06, DD-PBE0, HISS, with the search for lower states, in our DFT code, 3 runs (154 to 155 atoms): 38 to 57 s each on one H100.", "HSE06 relaxation and single point, in our DFT code, 3 runs (154 to 155 atoms): 22 to 28 s each on one H100.", "the molecule O₂ in each method, in our DFT code (2 atoms): 290 s on 8 vCPUs (AMD EPYC).", "r²SCAN force constants by finite differences, in our DFT code (155 atoms): 165 s on 8 vCPUs (AMD EPYC).", "single points in r²SCAN, HSE06, DD-PBE0, HISS, with the search for lower states, in our DFT code (155 atoms): 3,739 s on 32 vCPUs (Intel Xeon).", "single points in HSE06, with the search for lower states, in our DFT code (155 atoms): 35 s on one H100."]}